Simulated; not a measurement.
{"material": "amorphous SiO₂/largely crystalline HfO₂ with an oxide layer of 75% Sm and 25% Ti", "family": "dipole layers between amorphous silica and largely crystalline hafnia", "design": {"dopant": "Ti", "codopant": "Sm", "share": 75}, "added_cations_1e14_per_cm2": {"Sm": 5.44, "Ti": 1.81}, "method": "Learned potentials made this structure. NEP89 quenched the two films, and PET-MAD relaxed them, and then, with every mass set to 25 u, melted the middle of the stack at 5000 K, held it at 3200 K for 4.5 ps, cooled it to 1400 K in 9 ps and then to 100 K, and relaxed it. r²SCAN in our DFT code at 500 eV (PAW, Γ point, dipole correction) then relaxed it for up to 12 steps, towards 0.12 eV/Å. Atoms tagged 0 stayed where the potentials put them, and those tagged 2 moved as one body. The undoped stacks' and crystalline oxides' values were calculated beforehand in our DFT code, with the same PAW files. A threshold shift is the vacuum step of a blank, which is the same stack with a layer of HfO₂, less this stack's. The learned potential is poor for open 4f shells, so it melted Y in place of Sm, and only the DFT relaxation tells the two apart. There Sm is trivalent, with its 4f electrons held in the core, so their levels are left out of the gap.", "check_against_measurements": "This method missed its check: for six elements, differences between mean shifts were 0.32 V off, where 0.25 was allowed and predicting no change gives 0.44. That supports a large change's direction, and not its size. The other quantities are unchecked. No measured shift was compared for Sm. Measured with Ti alone, in other stacks: about +0.25 V for 1 nm of its oxide (Maeng et al., Applied Physics Letters 96, 082905, 2010).", "limits": "There is no silicon channel, gate metal or fixed charge, and the layer was put at the interface by hand. The potentials have no explicit long-range electrostatics. PET-MAD's energies favour large dipoles more than r²SCAN's do, so it probably exaggerates differences between layers. The slab's free faces can set its gap. The melt's height is fixed by an assumed volume for each oxide, which the added thickness mostly repeats.", "note": "This is one small glass. Its step scatters from glass to glass by 0.6 to 1.2 V, depending on the layer, so only the mean of many is a prediction. A state's shares are as our DFT code divides it among the atoms, and another division would give other shares.", "caution": "Some of these results are doubtful; see the notes after them.", "zero_of_the_shifts": "The blank only adds HfO₂ to HfO₂, which should shift nothing, yet its vacuum step lies 0.26 ± 0.05 V from that of the stack with no layer, for an unknown cause. So the zero of these shifts is unsure by about that much, and those from the blank were mostly more negative than the measured ones.", "threshold_shift_of_all_cells_V": {"mean": -0.375, "standard_error": 0.073, "cells": 128, "mean_from_the_stack_with_no_layer": -0.11}, "r2SCAN": {"vacuum_step_hafnia_less_silica_eV": -0.965, "slab_gap_eV": 3.557, "highest_filled_state_shares": {"O": 0.96, "Si": 0.0, "Hf": 0.04, "Sm": 0.0, "Ti": 0.0}, "lowest_empty_state_shares": {"O": 0.24, "Si": 0.0, "Hf": 0.03, "Sm": 0.02, "Ti": 0.71}, "threshold_shift_V": -0.051, "largest_force_left_eV_per_angstrom": 0.087, "dopants": {"Sm": {"effective_coordination_number": 5.62, "oxygen_bond_angstrom": 2.357, "share_of_its_oxygens_on_Si": 0.28, "share_of_its_oxygens_on_Hf": 0.79}, "Ti": {"effective_coordination_number": 5.06, "oxygen_bond_angstrom": 1.913, "share_of_its_oxygens_on_Si": 0.2, "share_of_its_oxygens_on_Hf": 0.8}}, "Si_O_Si_bridges": 43, "oxygens_on_one_Si": 10, "O_O_bonds": 0}, "structure_from_the_learned_potentials": {"cell_angstrom": [10.5, 10.5, 29.0], "elements": "O Si O O O Si Si Si Si O O Si O O O O Si O O O O O O Si O Si O O O O O Si O O O O Si O O Si O O Si O Si Si O O O Si Si Si Si O Si Si O Si O O O Si Si O O O O O O O O O O Hf O O O Hf Hf Hf O O O Hf O O O O Hf Hf Hf Hf O Hf Hf O O O O O Hf Hf O O O Hf Hf Hf O O O O O O O Hf O O O O O O O Hf O O Hf Hf Hf O O Hf O O O O Hf O O O O O O Hf Sm O Sm O Sm Ti O O O O O Sm O Sm Sm O O O O O Ti", "tags": "100111011111110000011000110101110111101010111000010100011101000001110001222211122121211111112122112221212221222211121112211212122111221122112212111111111111111111111", "positions_angstrom": [[3.029, 8.022, 11.346], [4.524, 10.298, 5.766], [1.972, 4.996, 6.312], [3.307, 10.267, 9.917], [1.757, 3.994, 10.524], [1.755, 4.514, 17.006], [3.104, 3.962, 6.882], [10.47, 6.507, 12.303], [6.375, 7.894, 10.21], [1.07, 8.888, 9.852], [9.295, 5.491, 12.89], [9.418, 3.911, 13.432], [8.923, 2.748, 17.41], [7.346, 4.06, 10.62], [4.598, 0.019, 7.404], [3.506, 0.895, 5.103], [0.924, 6.164, 6.778], [7.426, 4.479, 6.159], [9.435, 8.549, 8.476], [1.358, 5.59, 12.537], [8.959, 10.32, 12.41], [1.912, 10.171, 6.708], [0.801, 6.593, 8.347], [9.848, 1.529, 6.11], [0.362, 7.673, 13.343], [7.114, 2.902, 11.682], [3.828, 8.836, 5.542], [4.43, 1.19, 12.658], [4.62, 3.964, 6.215], [3.224, 4.426, 17.828], [3.838, 5.595, 10.669], [0.099, 7.713, 9.34], [3.237, 8.404, 8.061], [5.737, 3.242, 12.515], [5.556, 7.319, 11.473], [2.941, 3.335, 12.77], [2.258, 9.371, 10.853], [7.57, 10.186, 7.36], [7.06, 1.293, 11.326], [2.565, 8.672, 6.586], [9.306, 3.753, 15.003], [9.697, 3.078, 6.517], [4.264, 2.657, 12.047], [5.446, 8.792, 9.229], [4.044, 6.816, 11.73], [2.15, 1.126, 5.986], [9.974, 0.565, 7.424], [9.91, 5.659, 6.394], [6.497, 2.114, 6.746], [3.267, 4.293, 9.93], [7.138, 0.727, 6.176], [8.087, 10.452, 11.092], [8.919, 4.444, 6.865], [8.658, 4.427, 8.484], [4.135, 9.626, 8.689], [7.281, 4.914, 9.247], [7.414, 8.981, 10.821], [1.586, 4.003, 12.143], [6.092, 4.233, 8.362], [1.738, 10.202, 12.111], [2.488, 2.455, 6.882], [8.942, 10.105, 8.242], [6.124, 3.7, 6.818], [1.508, 7.546, 6.104], [8.492, 1.073, 5.331], [7.061, 6.528, 9.506], [8.807, 0.318, 9.689], [10.158, 6.91, 10.742], [3.309, 4.565, 8.348], [6.03, 0.002, 5.23], [0.724, 1.404, 5.253], [4.126, 2.983, 10.454], [3.519, 2.781, 22.079], [5.269, 3.897, 22.36], [0.023, 5.308, 21.878], [5.263, 5.268, 23.829], [4.26, 8.835, 17.846], [7.092, 0.365, 19.897], [7.359, 6.886, 15.275], [7.022, 1.314, 23.47], [7.02, 0.058, 21.888], [7.733, 6.919, 19.244], [1.768, 0.018, 23.842], [6.94, 5.182, 19.667], [7.017, 8.031, 22.071], [5.498, 9.344, 20.202], [1.712, 9.336, 20.312], [5.495, 1.4, 19.316], [2.304, 6.736, 14.495], [2.395, 7.86, 17.682], [10.074, 2.856, 19.047], [1.42, 1.06, 17.044], [3.508, 5.308, 21.879], [8.198, 0.86, 16.938], [8.773, 3.896, 22.363], [8.766, 5.271, 23.83], [0.936, 1.366, 19.268], [5.178, 4.028, 20.182], [8.775, 0.019, 23.84], [5.27, 0.019, 23.843], [5.267, 9.149, 22.37], [6.154, 8.061, 18.716], [3.516, 0.057, 21.886], [6.139, 8.046, 14.28], [0.022, 2.781, 22.081], [3.513, 6.559, 23.464], [1.77, 3.899, 22.367], [0.011, 10.02, 19.498], [0.021, 0.059, 21.882], [0.016, 8.033, 22.074], [5.273, 2.461, 23.89], [1.762, 7.712, 23.894], [6.856, 4.946, 15.1], [7.151, 9.998, 18.036], [8.709, 5.81, 16.7], [3.521, 1.312, 23.47], [5.18, 6.432, 19.392], [10.408, 7.982, 18.475], [1.053, 7.651, 16.031], [1.772, 2.461, 23.897], [5.268, 7.709, 23.892], [3.1, 8.659, 14.409], [8.754, 1.452, 19.613], [7.015, 6.562, 23.459], [8.218, 2.974, 12.849], [7.012, 5.307, 21.874], [4.779, 8.591, 15.611], [8.768, 9.149, 22.366], [0.022, 1.31, 23.47], [9.997, 0.165, 17.452], [1.138, 0.541, 15.117], [3.489, 5.196, 19.757], [7.024, 2.782, 22.076], [8.763, 7.711, 23.891], [8.731, 9.404, 20.291], [1.629, 4.292, 20.187], [1.766, 9.149, 22.367], [3.515, 8.032, 22.08], [3.329, 1.429, 17.548], [3.801, 6.314, 13.229], [1.766, 5.269, 23.84], [8.771, 2.462, 23.897], [9.011, 8.091, 15.544], [0.016, 6.563, 23.464], [5.029, 2.815, 17.769], [6.28, 7.529, 16.767], [2.901, 0.196, 13.85], [8.951, 4.308, 20.059], [9.997, 9.684, 14.155], [10.006, 7.176, 16.864], [1.936, 4.939, 15.462], [0.278, 3.285, 12.749], [2.388, 6.839, 19.414], [6.632, 2.231, 16.174], [6.758, 4.296, 17.905], [6.378, 1.22, 14.206], [4.868, 0.05, 15.15], [0.241, 6.182, 19.876], [3.572, 0.0, 19.382], [1.864, 9.766, 17.873], [0.998, 3.093, 17.297], [3.502, 6.991, 16.2], [8.204, 0.304, 15.07], [0.724, 5.61, 17.717], [7.916, 4.115, 16.308]]}, "structure_after_r2SCAN": {"cell_angstrom": [10.5, 10.5, 29.0], "elements": "O Si O O O Si Si Si Si O O Si O O O O Si O O O O O O Si O Si O O O O O Si O O O O Si O O Si O O Si O Si Si O O O Si Si Si Si O Si Si O Si O O O Si Si O O O O O O O O O O Hf O O O Hf Hf Hf O O O Hf O O O O Hf Hf Hf Hf O Hf Hf O O O O O Hf Hf O O O Hf Hf Hf O O O O O O O Hf O O O O O O O Hf O O Hf Hf Hf O O Hf O O O O Hf O O O O O O Hf Sm O Sm O Sm Ti O O O O O Sm O Sm Sm O O O O O Ti", "tags": "100111011111110000011000110101110111101010111000010100011101000001110001222211122121211111112122112221212221222211121112211212122111221122112212111111111111111111111", "positions_angstrom": [[3.032, 8.047, 11.282], [4.524, 10.298, 5.766], [1.972, 4.996, 6.312], [3.286, 10.284, 9.89], [1.783, 3.847, 10.465], [1.614, 4.717, 16.832], [3.104, 3.962, 6.882], [10.517, 6.414, 12.184], [6.37, 7.895, 10.147], [1.057, 8.897, 9.824], [9.347, 5.407, 12.745], [9.441, 3.864, 13.342], [8.831, 2.942, 17.377], [7.325, 4.206, 10.636], [4.598, 0.019, 7.404], [3.506, 0.895, 5.103], [0.924, 6.164, 6.778], [7.426, 4.479, 6.159], [9.435, 8.549, 8.476], [1.403, 5.505, 12.378], [8.6, 10.45, 12.47], [1.912, 10.171, 6.708], [0.801, 6.593, 8.347], [9.848, 1.529, 6.11], [0.411, 7.601, 13.194], [7.107, 2.964, 11.594], [3.828, 8.836, 5.542], [4.505, 1.07, 12.363], [4.62, 3.964, 6.215], [3.073, 4.641, 17.644], [3.776, 5.581, 10.674], [0.098, 7.717, 9.316], [3.237, 8.404, 8.061], [5.739, 3.22, 12.463], [5.558, 7.285, 11.392], [2.972, 3.179, 12.689], [2.235, 9.391, 10.827], [7.57, 10.186, 7.36], [7.007, 1.4, 11.086], [2.565, 8.672, 6.586], [9.287, 3.765, 14.91], [9.697, 3.078, 6.517], [4.325, 2.58, 11.912], [5.439, 8.795, 9.187], [4.032, 6.836, 11.683], [2.15, 1.126, 5.986], [9.974, 0.565, 7.424], [9.91, 5.659, 6.394], [6.497, 2.114, 6.746], [3.272, 4.271, 9.91], [7.138, 0.727, 6.176], [7.981, 10.516, 11.008], [8.919, 4.444, 6.865], [8.658, 4.427, 8.484], [4.135, 9.626, 8.689], [7.28, 4.956, 9.214], [7.385, 9.017, 10.733], [1.614, 3.9, 12.082], [6.092, 4.233, 8.362], [1.648, 10.207, 12.07], [2.488, 2.455, 6.882], [8.942, 10.105, 8.242], [6.124, 3.7, 6.818], [1.508, 7.546, 6.104], [8.492, 1.073, 5.331], [7.074, 6.574, 9.403], [8.861, 0.319, 9.691], [10.138, 6.882, 10.669], [3.309, 4.565, 8.348], [6.03, 0.002, 5.23], [0.724, 1.404, 5.253], [4.206, 2.996, 10.35], [3.31, 2.944, 21.905], [5.06, 4.061, 22.186], [-0.187, 5.471, 21.704], [5.053, 5.432, 23.655], [4.134, 8.975, 17.689], [6.949, 0.528, 19.734], [7.219, 6.998, 15.134], [6.813, 1.478, 23.296], [6.811, 0.221, 21.714], [7.607, 7.035, 19.105], [1.559, 0.182, 23.668], [6.758, 5.308, 19.495], [6.807, 8.195, 21.897], [5.348, 9.522, 20.036], [1.473, 9.454, 20.136], [5.42, 1.604, 19.073], [2.228, 6.876, 14.363], [2.222, 8.042, 17.514], [10.014, 3.038, 19.006], [1.25, 1.275, 16.902], [3.298, 5.472, 21.705], [8.102, 1.055, 16.864], [8.564, 4.06, 22.189], [8.557, 5.434, 23.656], [0.87, 1.528, 19.152], [4.979, 4.193, 20.002], [8.565, 0.182, 23.666], [5.06, 0.182, 23.669], [5.058, 9.312, 22.196], [6.019, 8.202, 18.583], [3.307, 0.22, 21.712], [6.075, 8.272, 14.168], [-0.188, 2.945, 21.907], [3.304, 6.723, 23.29], [1.561, 4.062, 22.193], [-0.196, 10.222, 19.344], [-0.188, 0.222, 21.708], [-0.194, 8.196, 21.9], [5.064, 2.625, 23.716], [1.553, 7.875, 23.72], [6.824, 5.06, 14.892], [7.032, 10.143, 17.887], [8.634, 5.937, 16.529], [3.312, 1.475, 23.296], [5.02, 6.594, 19.246], [10.218, 8.232, 18.201], [0.928, 7.923, 15.794], [1.563, 2.624, 23.723], [5.058, 7.872, 23.718], [3.031, 8.83, 14.294], [8.688, 1.546, 19.499], [6.805, 6.725, 23.285], [8.248, 2.932, 12.726], [6.803, 5.471, 21.7], [4.678, 8.745, 15.516], [8.558, 9.313, 22.192], [-0.188, 1.474, 23.296], [9.897, 0.36, 17.355], [1.013, 0.781, 14.99], [3.297, 5.371, 19.576], [6.814, 2.946, 21.902], [8.554, 7.875, 23.717], [8.536, 9.519, 20.122], [1.389, 4.43, 19.981], [1.556, 9.313, 22.193], [3.306, 8.196, 21.906], [3.168, 1.622, 17.26], [3.792, 6.405, 13.201], [1.557, 5.433, 23.666], [8.562, 2.625, 23.723], [8.892, 8.137, 15.259], [-0.194, 6.727, 23.29], [4.926, 2.993, 17.435], [6.153, 7.622, 16.643], [2.892, 0.453, 13.797], [8.735, 4.435, 19.934], [10.066, 9.734, 14.045], [9.893, 7.334, 16.629], [1.784, 5.073, 15.267], [0.316, 3.2, 12.721], [2.217, 7.019, 19.248], [6.694, 2.371, 15.922], [6.664, 4.493, 17.698], [6.566, 1.028, 13.924], [4.86, 0.19, 15.086], [-0.054, 6.456, 19.702], [3.386, 0.216, 19.22], [1.751, 9.958, 17.666], [0.846, 3.327, 17.208], [3.356, 7.133, 16.078], [8.317, 0.346, 15.081], [0.66, 5.912, 17.472], [7.853, 4.21, 16.137]]}, "notes_on_the_results": {"known_limit": "Where our DFT code holds a lanthanide's 4f shell in the core, it uses pslibrary's PAW files with an added f projector. That projector was set by agreement with VASP, so a repeat in VASP isn't wholly independent. "}, "run_times": ["melt and quench of 2 cells with the learned potential PET-MAD, 64 runs (165 atoms): 2,816 to 5,030 s each on 4 vCPUs (AMD EPYC, Intel Xeon).", "r²SCAN relaxation in our DFT code, 128 runs (165 atoms): 167 to 1,316 s each on 16 vCPUs (AMD EPYC, Intel Xeon).", "HSE06 single point in our DFT code, 4 runs (165 atoms): 504 to 948 s each on 16 vCPUs (AMD EPYC, Intel Xeon)."]}